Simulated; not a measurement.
{"formula": "PdAu6", "space_group": "R-3m", "property": "optical response and colour of a metal", "method": {"name": "r²SCAN", "program": "dft", "known_error": "In our tests on 21 metals, its reflectance near 633 nm missed the measured one by 4 percentage points in the median, but by 19 to 28 in copper, TiN and AuAl₂, and in an earlier test by 38 in VN."}, "notes": ["The spectrum is that of independent particles, without local fields or spin–orbit coupling. The free electrons' damping isn't calculated, but taken as 0.1 eV. The transitions between bands are smeared by 0.1 eV, and their lifetimes, which would smooth peaks and dips, are left out.", "A reflectance is a flat surface's at normal incidence, and the colour is that of its mirror reflection in daylight. They and ε are means over polarisations. The film is free-standing and has that mean ε, and the sunlight is AM1.5G. The sphere is far smaller than the wavelength, and a value for a range is a mean over photon energy.", "r²SCAN puts the filled d bands of Au too high, so any transitions from them begin too low, in a true metal by some tenths of an eV.", "The lowest plasmon is taken as the first energy at which ε₁ rises through zero with an ε₂ under 2, or under 5 if that zero is sharp."], "structure": {"cell": {"a": 4.597, "c": 19.765}, "sites": [["Pd", "3a", 0, 0, 0], ["Au", "6c", 0, 0, 0.1417], ["Au", "6c", 0, 0, 0.2857], ["Au", "6c", 0, 0, 0.4269]], "relaxed_in": "r²SCAN", "starting_structure": "a calculated one from the Alexandria database"}, "values": {"unscreened_plasma_energy_of_free_electrons_eV": 7.54, "least_unscreened_plasma_energy_over_polarisations_eV": 7.04, "polarisation_of_plasmon_and_onset": "none, as they are those of the mean ε", "lowest_plasmon_eV": null, "interband_onset_eV": null, "reflectance_percent": {"450 nm": 54, "550 nm": 64, "633 nm": 69, "650 nm": 70}, "permittivity_at_633_nm": {"ε1": -11, "ε2": 11}, "interband_ε2": {"0.5 eV": 47, "0.75 eV": 16, "1 eV": 12, "1.25 eV": 11, "1.5 eV": 10, "2 eV": 10, "3 eV": 7.3, "5 eV": 4.7}, "plasmonic_quality_−ε1/ε2_at_633_nm": 0.99, "colour_CIELAB": {"L*": 84, "a*": 1, "b*": 9, "C*": 9}, "sunlight_absorbed_by_an_opaque_piece_percent": 25, "daylight_through_a_10_nm_film_percent": 37, "width_of_hyperbolic_range_eV": 0.0, "absorption_of_a_small_sphere_in_water_um2_per_um3": {"400 to 700 nm": 27, "700 to 1350 nm": 3.3}, "mean_interband_ε2_from_800_to_2500_nm": 16}, "ground_state": {"method": "r²SCAN", "program": "dft", "energy_above_hull_meV_per_atom": 25, "magnetic_order": "none"}, "notes_on_the_results": {"notes": ["The free electrons' plasma energy is 7.54 eV (7.8 across c and 7.0 along c). The mean ε₁ first rises through zero at 4.62 eV, but with an ε₂ of 4.9 that is too damped to count as a plasmon. With such a loss a zero counts only if its width is under a fifth of its energy, and this one's width is more than that energy. The mean ε has no plasmon up to 24 eV.", "The mean ε₂ of the transitions between bands is already over 1 at 0.3 eV, the lowest energy that is looked at, so no onset is given.", "The absorption of a small sphere of it in water has no strong, clear peak between 0.5 and 5 eV, but rises to 65 μm² per μm³ by 5 eV. The sphere's plasmon needs ε₁ near −3.5 and a small ε₂.", "From 4.58 eV to 4.70 eV, ε₁ is negative for one polarisation and positive for another. But to count as hyperbolic it has to be larger in size than ε₂ in both, and no such range is 0.05 eV wide. Within that stretch it comes nearest at 4.64 eV, where ε is 0.10 + 4.9i across c and −0.11 + 4.8i along c."]}, "run_times": {"this_property": ["r²SCAN single point with independent-particle optics (7 atoms, 500 k-points, 110 bands, k·p interpolation between the k-points): 77 s on 4 vCPUs (AMD EPYC)."]}}